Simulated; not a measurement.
{"formula": "Sr8AuGa2", "space_group": "Cm", "property": "Bader charges", "method": {"name": "r²SCAN, with Bader's analysis of the density", "program": "our DFT code", "known_error": "In our tests on over 100 crystals, our DFT code's and VASP's mean charges of an element differed by 0.01 e in the median, and by about 0.3 e at most, in perchlorates, where our DFT code's match a calculation with all the electrons."}, "notes": ["Sites are numbered by element in the order of the structure's list, and are given only where an element's atoms differ by 0.05 e or more.", "A Bader charge is not an oxidation state: in a salt it's usually smaller, and in an alloy it also counts how the atoms share the space.", "Our own script averages the atoms' charges, and gives any maximum of the density on a bond between two like atoms of a non-metal or metalloid to those atoms.", "Electrons between the atoms, as in an electride, count as an atom's unless the density has a maximum there.", "The values leave out spin–orbit coupling.", "The remaining notes are on the crystal's structure and ground state.", "r²SCAN can give a metal moments that are too large, or that the real one lacks, and can choose the wrong order."], "structure": {"cell": {"a": 9.851, "b": 14.139, "c": 7.039, "beta": 109.53}, "sites": [["Sr", "2a", 0, 0, 0], ["Sr", "2a", 0.2774, 0, 0.5873], ["Sr", "4b", 0.1317, 0.3048, 0.7703], ["Sr", "4b", 0.3466, 0.3678, 0.3863], ["Sr", "4b", 0.4281, 0.1368, 0.1617], ["Au", "2a", 0.6453, 0, 0.0144], ["Ga", "4b", 0.1465, 0.1849, 0.3041]], "relaxed_in": "r²SCAN", "starting_structure": "a calculated one from the Alexandria database"}, "values": {"mean_charges_e": {"Sr": 0.98, "Au": -2.45, "Ga": -2.68}, "charges_of_unlike_sites_e": {"Sr1": 1.05, "Sr2": 1.07, "Sr3": 0.98, "Sr4": 0.89, "Sr5": 0.98}, "mean_basin_volumes_Å3": {"Sr": 33.1, "Au": 62.2, "Ga": 67.5}}, "ground_state": {"method": "r²SCAN", "program": "our DFT code", "energy_above_hull_meV_per_atom": 90, "magnetic_order": "ferromagnetic"}, "run_times": {"this_property": ["Our DFT code, r²SCAN single point with Bader charges, 2 runs (11 atoms, 200 k-points, spin-polarised): 13 to 24 min each on 16 vCPUs (Intel Xeon)."]}}